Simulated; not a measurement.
{"formula": "BaSr2O3", "space_group": "P-3m1", "property": "doping limits", "method": {"name": "r²SCAN supercells of the charged native defects, at one k-point, corrected for their size, and set against HSE06's band edges", "program": "VASP 6.6.1, with our DFT code for the band edges and the permittivity, and pydefect 0.10.1 for the correction", "known_error": "Where two crystals' limits differed by 0.75 eV or more, the one with the lower value had reached the higher measured carrier density in 26 of 26 p-type pairs, mostly against three oxides, and 36 of 47 n-type ones, and in wide gaps the limits can be too hopeful by 0.7 eV or more."}, "notes": ["The limits are from vacancies of Ba, Sr and O; interstitial Ba, Sr and O; the antisites O on Ba, O on Sr, Ba on O and Sr on O. Net charges are in brackets, with any spin. With its electrons paired, each is taken at its usual charges, or, if it has none, at growing charges of both signs, up to one that is too great for it, and beyond 4 only as far as its ions' full charges lead. Unpaired electrons are tried where one of those states has a level for them. A listed state needn't be the defect's stable one anywhere in the gap, and at a high charge may include carriers that the host traps beside it. The supercell has 54 atoms, and its images lie 11.2 Å apart. There, at one mean-value k-point, away from Γ, VASP relaxed 74 defect structures with PBEsol, and then, with r²SCAN, each defect's best at each charge that it held. A relaxation stops, often at its first step in the second functional, once it is predicted to gain under 4 meV more in the first or 8 meV in the second, and that gain is counted. One that runs out of steps may have up to 50 meV left. The size correction (after Kumagai and Oba) uses a static permittivity of 23 to 25 by axis.", "A limit is the Fermi level at which the first of these native defects costs nothing, and says nothing of whether a dopant dissolves or is shallow.", "The remaining notes are on the crystal's structure and ground state.", "The gap in r²SCAN is typically 20 to 30% too narrow, by our tests."], "caution": "Some of these results are doubtful; see the notes after them.", "values": {"host_band_gap_eV": 4.16, "p_type_limit_above_valence_band_eV": 0.42, "n_type_limit_below_conduction_band_eV": -0.17, "growth_for_these_limits": "the best for each doping", "are_only_lower_bounds": true}, "structure": {"cell": {"a": 3.731, "c": 9.195}, "sites": [["Ba", "1a", 0, 0, 0], ["Sr", "2d", "1/3", "2/3", 0.3404], ["O", "1b", 0, 0, 0.5], ["O", "2d", "1/3", "2/3", 0.8189]], "relaxed_in": "r²SCAN", "starting_structure": "a calculated one from the Open Quantum Materials Database"}, "ground_state": {"method": "r²SCAN", "program": "our DFT code", "energy_above_hull_meV_per_atom": 20, "magnetic_order": "none"}, "notes_on_the_results": {"notes": ["Aligned by the mean electrostatic potential, HSE06's valence-band top lies 0.74 eV below r²SCAN's, and its conduction-band bottom 0.32 eV above r²SCAN's, whose gap is 3.09 eV with the supercell's settings. The chemical potentials are bounded by the crystal's competing phases, calculated in our DFT code with r²SCAN at 0 K, and by O₂ at 1000 K and 1 bar, with free energies from CODATA and the NIST-JANAF tables. Any lower form of its own formula is ignored. These energies put the crystal 20 meV per atom above its competing phases of other formulas, which is within the functional's error, so it is taken as level with them, which narrows the chemical potentials' range or fixes them.", "p-type limit: 0.42 eV, counted from the valence-band top into the gap. With the Fermi level there, the O vacancy (2+) costs nothing. This is with chemical potentials, counted from the elements at 0 K, of −4.42 eV for Ba, −4.85 eV for Sr and −1.10 eV for O, in equilibrium with O₂ gas at 1000 K and 1 bar, solid BaO from the Materials Project and solid SrO from the Materials Project.", "In that growth, with the Fermi level at the valence-band top, the formation energies, in the order in which the donors would pin it, are −0.85 eV for the O vacancy (2+), 2.51 eV for Ba on O (4+), 2.66 eV for Sr on O (4+), 2.23 eV for interstitial Sr (2+), 4.65 eV for Sr on O (3+, spin 1/2), 3.16 eV for interstitial Ba (2+), 1.63 eV for the O vacancy (+, spin 1/2), 5.49 eV for Ba on O (3+, spin 1/2), 7.67 eV for Sr on O (2+), 8.93 eV for Ba on O (2+, spin 1) and 12.01 eV for Ba on O (+, spin 3/2). Around the O vacancy (2+), its 3 nearest Sr (at first 2.61 Å away) move about 0.2 Å outwards, and its 3 nearest Ba (at first 2.72 Å away) move about 0.15 Å outwards.", "n-type limit: −0.17 eV, counted from the conduction-band bottom into the gap, and so inside the band. Only with the Fermi level there would the Ba vacancy (2−) cost nothing. In a gap this wide, the error in that edge leaves it open whether n-type doping is hindered. This is with chemical potentials, counted from the elements at 0 K, of −0.06 eV for Ba, −0.49 eV for Sr and −5.46 eV for O, in equilibrium with solid BaO from the Materials Project, solid SrO from the Materials Project and solid Ba₂O from our own calculations. The limit depends on how stable solid Ba₂O really is, for which only a predicted structure was used.", "In that growth, with the Fermi level at the conduction-band bottom, the formation energies, in the order in which the acceptors would pin it, are 0.33 eV for the Ba vacancy (2−), 1.27 eV for the Sr vacancy (2−), 3.86 eV for O on Ba (4−), 2.61 eV for interstitial O (2−), 5.30 eV for O on Sr (4−), 4.79 eV for O on Ba (3−, spin 1/2), 6.08 eV for O on Sr (3−, spin 1/2), 5.45 eV for O on Ba (2−), 5.62 eV for Ba on O (2−), 6.51 eV for O on Sr (2−), 6.79 eV for Sr on O (2−), 4.37 eV for the Sr vacancy (−, spin 1/2), 4.53 eV for interstitial O (−, spin 1/2), 6.10 eV for Ba on O (−, spin 1/2), 7.16 eV for Sr on O (−, spin 1/2), 8.54 eV for O on Ba (−, spin 1/2) and 9.49 eV for O on Sr (−, spin 1/2). Around the Ba vacancy (2−), its 6 nearest O (at first 2.72 Å away) move about 0.2 Å outwards.", "HSE06 often falls short in a gap this wide. DD-RSH-CAM, a hybrid whose exact exchange follows the crystal's screening in r²SCAN, puts the band edges 5.6 eV apart, by our DFT code and without spin–orbit coupling. In oxides that is often 0.5 eV or more too wide. With its edges in place of HSE06's, the same defects would give a p-type limit of 1.40 eV and an n-type limit of 0.28 eV. In our tests on four oxides and nitrides, published n-type limits lay within about 0.2 eV of DD-RSH-CAM's, and three p-type ones between the two hybrids'.", "O on Ba (2+), O on Ba (+), O on Sr (2+) and O on Sr (+) are left out, since each doesn't hold that charge here, and takes electrons from the valence band or from distant atoms. Ba on O (4−), Ba on O (3−), Sr on O (4−) and Sr on O (3−) are left out, since each doesn't hold that charge here, and gives electrons to the conduction band or to distant atoms. Whether a defect holds a charge was tested only in PBEsol or r²SCAN, so a state that is left out might be held with the Fermi level between r²SCAN's band edge and HSE06's. Both limits lie beyond r²SCAN's own band edges, so such a state could pin the Fermi level sooner.", "A self-trapped hole in the perfect crystal, which isn't counted here, costs nothing with the Fermi level 0.47 eV above the valence-band top, so by this method it pins the Fermi level there first."]}, "run_times": {"this_property": ["Our DFT code, r²SCAN single point (6 atoms, 72 k-points): 3 s on 4 vCPUs (Intel Xeon 6975P-C).", "Our DFT code, HSE06 single point with band energies (6 atoms, 50 k-points, bands at 1 k-point): 14 s on 16 vCPUs (AMD EPYC).", "Our DFT code, r²SCAN single point with band energies (6 atoms, 243 k-points, bands at 4 k-points): 5 s on 4 vCPUs (Intel Xeon 6975P-C).", "Our DFT code, r²SCAN DFPT Γ-point phonons, permittivity and Born charges with their ground state (6 atoms, 72 k-points, further k-points of its own for the field's response): 23 s on 4 vCPUs (Intel Xeon Platinum 8488C).", "pydefect, finite-size charge corrections, 104 runs: 2 to 4 s each on 4 vCPUs (AMD EPYC), summing to 4.8 min.", "Our DFT code, r²SCAN DFPT permittivity and Born charges with their ground state (6 atoms, 72 k-points, further k-points of its own for the field's response): 12 s on 4 vCPUs (Intel Xeon 6975P-C).", "Our DFT code, RPA@r²SCAN dielectric matrix at one q-point with its ground state (6 atoms, 9 k-points, 995 empty bands, 150 eV screening cutoff): 9 s on 16 vCPUs (Intel Xeon).", "Our DFT code, DD-RSH-CAM single point (6 atoms, 50 k-points): 9 s on 16 vCPUs (Intel Xeon).", "Our DFT code, DD-RSH-CAM's screened stand-in single point with band energies (6 atoms, 50 k-points, bands at 1 k-point): 16 s on 16 vCPUs (AMD EPYC).", "Its runs, timed or not, include those on the perfect crystal, and any on an element, but not those behind its hull of competing phases."]}}